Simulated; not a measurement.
{"formula": "La2Ag3AuAl4", "space_group": "P-4m2", "property": "Bader charges", "method": {"name": "r²SCAN, with Bader's analysis of the density", "program": "our DFT code", "known_error": "In our tests on over 100 crystals, our DFT code's and VASP's mean charges of an element differed by 0.01 e in the median, and by about 0.3 e at most, in perchlorates, where our DFT code's match a calculation with all the electrons."}, "notes": ["Sites are numbered by element in the order of the structure's list, and are given only where an element's atoms differ by 0.05 e or more.", "A Bader charge is not an oxidation state: in a salt it's usually smaller, and in an alloy it also counts how the atoms share the space.", "Our own script averages the atoms' charges, and gives any maximum of the density on a bond between two like atoms of a non-metal or metalloid to those atoms.", "Electrons between the atoms, as in an electride, count as an atom's unless the density has a maximum there.", "The values leave out spin–orbit coupling."], "structure": {"cell": {"a": 4.449, "c": 10.713}, "sites": [["La", "2g", 0, 0.5, 0.2491], ["Ag", "1a", 0, 0, 0], ["Ag", "2g", 0, 0.5, 0.6307], ["Au", "1b", 0.5, 0.5, 0], ["Al", "1c", 0.5, 0.5, 0.5], ["Al", "1d", 0, 0, 0.5], ["Al", "2g", 0, 0.5, 0.8715]], "relaxed_in": "r²SCAN", "starting_structure": "a calculated one from the Alexandria database"}, "values": {"mean_charges_e": {"La": 1.54, "Ag": -1.79, "Au": -1.98, "Al": 1.06}, "charges_of_unlike_sites_e": {"Ag1": -1.16, "Ag2": -2.1, "Al1": 0.95, "Al2": 0.96, "Al3": 1.17}, "mean_basin_volumes_Å3": {"La": 23.2, "Ag": 28.3, "Au": 29.9, "Al": 12.7}}, "ground_state": {"method": "r²SCAN", "program": "our DFT code", "energy_above_hull_meV_per_atom": 44, "magnetic_order": "none"}, "run_times": {"this_property": ["Our DFT code, r²SCAN single point with Bader charges (10 atoms, 432 k-points): 40 s on 4 vCPUs (AMD EPYC)."]}}